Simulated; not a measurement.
{"formula": "La6Ru2Ge", "space_group": "C2/c", "property": "Mössbauer parameters", "of": {"nucleus": "99Ru"}, "method": {"name": "r²SCAN", "program": "dft", "known_error": "In our tests its isomer shifts missed 11 measured ones by 0.06 mm/s on average, of a range of 1.9."}, "notes": ["The parameters are for atoms at rest. Velocities are for the γ ray of 89.4 keV. The coupling is eQVzz, for the excited level's tabulated quadrupole moment Q of +231 mb (Stone, IAEA, INDC(NDS)-0833, 2021).", "The hyperfine field rests on the calculated magnetic order, leaves out its orbital and dipolar parts, which can be as large, and isn't given as a value. In our tests on two oxides, with parallel spins, it was 0.9 and 2.9 times the measured one.", "The isomer shift is against Ru metal, from the density at the nucleus by a straight line that is fitted to the measured shifts of 11 sites. Four of those are complex ions, which we calculated in salts of our own choice. We haven't compared this nucleus's calculated couplings with measured ones."], "caution": "Some of these results are doubtful; see the notes after them.", "values": {"sites": {"Ru": {"isomer_shift_mm_per_s": 0.13, "quadrupole_coupling_mm_per_s": 1.01, "Vzz_1e21_V_per_m2": 13.0, "asymmetry": 0.08, "Vzz_axis": "at 39° to its shortest bond (to La)", "contact_hyperfine_field_T": null}}}, "structure": {"cell": {"a": 15.678, "b": 10.955, "c": 6.429, "beta": 105.71}, "sites": [["La", "8f", 0.0992, 0.0895, 0.1139], ["La", "8f", 0.116, 0.4324, 0.1886], ["La", "8f", 0.1849, 0.2464, 0.708], ["Ru", "8f", 0.2372, 0.0054, 0.9782], ["Ge", "4e", 0, 0.6801, 0.25]], "relaxed_in": "r²SCAN", "starting_structure": "a calculated one from the Alexandria database"}, "ground_state": {"method": "r²SCAN", "program": "dft", "energy_above_hull_meV_per_atom": 125, "magnetic_order": "ferromagnetic", "kind_of_order_is_decided_in_this_method": false}, "notes_on_the_results": {"notes": ["The run for the nuclei lost most of the crystal's weak moments, so its values aren't those of the magnetic state.", "At Ru the calculation gives a contact hyperfine field of zero.", "By Löwdin's projections, Ru's d orbitals hold 7.46 electrons, and dxy + dx²−y² − (dxz + dyz)/2 − dz² is −0.05, with z along the axis of Vzz. These counts move charge from anions to cations, so they compare only between sites with like neighbours, and to about 0.03 electron. A positive imbalance makes Vzz more positive, but uneven p orbitals, which aren't counted, often outweigh it.", "The remaining notes are on the crystal's structure and ground state.", "The magnetic order is undecided, since the lowest states are too close to rank with confidence. DFT often gives a metal weak moments that the real one lacks, so this one's may not be real."]}, "run_times": {"this_property": ["r²SCAN single point with electric field gradients, 2 runs (18 atoms, spin-polarised): 7.6 min (192 k-points) and 29 min (384 k-points) on 16 vCPUs (Intel Xeon).", "r²SCAN single point, 2 runs (18 atoms, 192 k-points, spin-polarised): 3.2 to 5.3 min each on 16 vCPUs.", "Together these used 12 vCPU-hours."]}}